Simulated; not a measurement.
{"formula": "YbAl2", "space_group": "Fd-3m", "property": "relaxed structure and ground state", "method": {"name": "revPBE+D3", "program": "dft", "in_general": "The crystal is relaxed with density functional theory in a plane-wave PAW code, using revPBE+D3, with spin. That is revPBE, a GGA functional, with the D3(BJ) correction for dispersion forces. DFT starts from a learned potential's guess (PET-MAD or PET-OMat) where that lies near the starting structure, and from the starting structure too where the guess goes far. A few collinear magnetic orders are tried wherever a moment survives, and the relaxation keeps the starting symmetry unless such an order lowers it. All this is at 0 K, for perfectly ordered crystals, without zero-point energy, spin–orbit coupling or a Hubbard U."}, "notes": ["Yb's 4f electrons are in the valence. Functionals often place such levels poorly, and we haven't tested revPBE+D3 on them."], "structure": {"origin_choice": 2, "cell": {"a": 7.725}, "sites": [["Yb", "8a", 0.125, 0.125, 0.125], ["Al", "16d", 0.5, 0.5, 0.5]], "relaxed_in": "revPBE+D3", "starting_structure": "a calculated one from the Materials Project", "before_relaxation": {"space_group": "Fd-3m", "origin_choice": 2, "cell": {"a": 7.973}, "sites": [["Yb", "8a", 0.125, 0.125, 0.125], ["Al", "16d", 0.5, 0.5, 0.5]]}}, "values": {"volume_Å3_per_atom": 19.21, "density_g_per_cm3": 6.54, "formation_energy_eV_per_atom": -0.441, "band_gap_eV": 0.0, "magnetic_order": "none"}, "notes_on_the_results": {"notes": ["Relaxed YbAl₂: space group Fd-3m, 6 atoms in the primitive cell, 19.21 Å³ per atom, 6.54 g/cm³", "Neighbours: Yb has 12 Al at 3.20 Å and 4 Yb at 3.34 Å. Al has 6 Al at 2.73 Å and 6 Yb at 3.20 Å [icosahedron].", "Formation energy: −0.441 eV per atom, from fcc Yb (space group Fm-3m) and fcc Al (space group Fm-3m).", "Magnetism: no moments. No lower state came from starting with parallel or opposed spins.", "Band gap (revPBE+D3): none, so it is a metal. The density of states at the Fermi level, averaged over about 0.1 eV, is 0.88 per eV per atom."]}, "run_times": {"this_calculation": ["revPBE+D3 single point, 12 runs: from 2 s (6 atoms, 9×9×9 k-mesh) to 40 s (12 atoms, 256 k-points, spin-polarised, light settings) on 4 vCPUs, summing to 3.2 min.", "revPBE+D3 relaxation (6 atoms, 7×7×7 k-mesh, 5 steps): 22 s on 4 vCPUs (Intel Xeon).", "revPBE+D3 single point with band energies (6 atoms, 7×7×7 k-mesh, bands at 72 k-points): 8 s on 4 vCPUs (Intel Xeon).", "s-dftd3, D3 dispersion energies at several volumes (6 atoms): 1 s on 4 vCPUs (AMD EPYC).", "Together these used 15 vCPU-minutes."]}}